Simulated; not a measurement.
{"formula": "YMgAgGa", "space_group": "F-43m", "property": "Bader charges", "method": {"name": "r²SCAN, with Bader's analysis of the density", "program": "our DFT code", "known_error": "In our tests on over 100 crystals, our DFT code's and VASP's mean charges of an element differed by 0.01 e in the median, and by about 0.3 e at most, in perchlorates, where our DFT code's match a calculation with all the electrons."}, "notes": ["A Bader charge is not an oxidation state: in a salt it's usually smaller, and in an alloy it also counts how the atoms share the space.", "Our own script averages the atoms' charges, and gives any maximum of the density on a bond between two like atoms of a non-metal or metalloid to those atoms.", "Electrons between the atoms, as in an electride, count as an atom's unless the density has a maximum there."], "structure": {"cell": {"a": 6.904}, "sites": [["Y", "4a", 0, 0, 0], ["Mg", "4b", 0.5, 0.5, 0.5], ["Ag", "4c", 0.25, 0.25, 0.25], ["Ga", "4d", 0.75, 0.75, 0.75]], "relaxed_in": "r²SCAN", "starting_structure": "a calculated one from the Alexandria database"}, "values": {"mean_charges_e": {"Y": 1.54, "Mg": 1.52, "Ag": -1.46, "Ga": -1.6}, "mean_basin_volumes_Å3": {"Y": 16.2, "Mg": 6.8, "Ag": 29.1, "Ga": 30.1}}, "ground_state": {"method": "r²SCAN", "program": "our DFT code", "energy_above_hull_meV_per_atom": 50, "magnetic_order": "none"}, "run_times": {"this_property": ["Our DFT code, r²SCAN single point with Bader charges (4 atoms, 14×14×14 k-mesh): 9 s on 4 vCPUs (AMD EPYC)."]}}